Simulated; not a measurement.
{"formula": "Zn6Sb", "space_group": "P4/mmm", "property": "plasma frequency and Fermi velocity", "method": {"name": "r²SCAN", "program": "The DFT code and BoltzTraP2 26.3.1", "known_error": "In our tests on 28 metals, its plasma frequencies missed the measured ones by 13% in the median and were mostly too high, most of all in the magnets Fe and FeSn, at 1.7 and 2.6 times the measured."}, "notes": ["BoltzTraP2 interpolated the bands from 14400 irreducible k-points. The sums over the Fermi surface are at 300 K, without spin–orbit coupling. The plasma frequency is Drude's, unscreened. All electrons are taken to have one mean free path λ, which isn't calculated. Correlations that make electrons heavier are left out."], "structure": {"cell": {"a": 3.991, "c": 7.62}, "sites": [["Zn", "1a", 0, 0, 0], ["Zn", "1c", 0.5, 0.5, 0], ["Zn", "4i", 0, 0.5, 0.236], ["Sb", "1b", 0, 0, 0.5]], "relaxed_in": "r²SCAN", "starting_structure": "a calculated one from the Alexandria database"}, "values": {"plasma_frequency_eV": 8.29, "rms_fermi_velocity_1e5_m_per_s": 12.1, "resistivity_times_mean_free_path_1e-16_ohm_m2": 9.22, "lowest_plasma_frequency_eV": 8.13, "highest_plasma_frequency_eV": 8.58, "resistivity_times_mean_free_path_along_best_axis_1e-16_ohm_m2": 8.48, "resistivity_times_mean_free_path_along_worst_axis_1e-16_ohm_m2": 9.65}, "ground_state": {"method": "r²SCAN", "program": "dft", "energy_above_hull_meV_per_atom": 93, "magnetic_order": "none"}, "notes_on_the_results": {"notes": ["The plasma frequency is 8.13 eV in the ab plane and 8.58 along c, with a root mean square of 8.29. On their own k-mesh, these sums have 0.31 states per eV and atom at the Fermi level.", "The resistivity times λ is 9.65 × 10⁻¹⁶ Ω m² in the ab plane and 8.48 along c, with a harmonic mean of 9.22."]}, "run_times": {"this_property": ["r²SCAN single point with band energies, 2 runs (7 atoms, 384 k-points): 12 s (bands at 72 k-points) and 13 s (bands at 168 k-points) on 4 vCPUs (AMD EPYC).", "r²SCAN single point with band energies, 29 runs (7 atoms, 384 k-points): from 8 s (bands at 320 k-points) to 19 s (bands at 1,200 k-points) on 16 vCPUs (AMD EPYC), summing to 6.0 min.", "BoltzTraP2, band interpolation and Boltzmann transport, 5 runs (7 atoms): from 15 s (5 bands, 72 irreducible k-points) to 75 s (6 bands, 2,601 irreducible k-points) on 4 vCPUs (AMD EPYC), summing to 2.6 min.", "BoltzTraP2, band interpolation and Boltzmann transport, 2 runs (7 atoms, 6 bands): 7.3 min (7,021 irreducible k-points) and 17 min (14,400 irreducible k-points) on 32 vCPUs (AMD EPYC).", "Together these used 15 vCPU-hours."]}}